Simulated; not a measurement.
{"formula": "CuScHfS4", "space_group": "Imma", "property": "effective masses", "method": {"name": "r²SCAN without spin–orbit coupling or phonons, as the bare bands' conductivity masses, averaged over each edge's carriers at 300 K", "program": "The DFT code and BoltzTraP2 26.3.1"}, "notes": ["A carrier's mass is the harmonic mean over directions.", "The distance to the next band is the least at one k-point, among the states within 0.1 eV of the edge.", "A density-of-states mass gives the effective density of states at 300 K, and can lie under the conductivity mass where a band isn't parabolic.", "The remaining notes are on the crystal's structure and ground state.", "r²SCAN puts Cu's and Ag's filled d levels too high, so such a compound's gap is typically 0.6 to 1.1 eV too narrow, and can close."], "caution": "Some of these results are doubtful; see the notes after them.", "values": {"electron_mass_mₑ": 0.23, "electron_masses_by_direction_mₑ": {"along b": 0.19, "along c": 0.23, "along a": 0.27}, "electron_density_of_states_mass_mₑ": 0.19, "effective_density_of_conduction_states_at_300_K_per_cm3": 2.2e+18, "conduction_bottom_at": "Γ", "distance_to_the_next_conduction_band_eV": 0.43, "hole_mass_mₑ": 0.64, "hole_masses_by_direction_mₑ": {"along a": 0.44, "along c": 0.67, "along b": 1.1}, "hole_density_of_states_mass_mₑ": 0.84, "effective_density_of_valence_states_at_300_K_per_cm3": 1.9e+19, "valence_top_at": "Γ", "distance_to_the_next_valence_band_eV": 0.0}, "structure": {"cell": {"a": 7.343, "b": 7.343, "c": 10.401}, "sites": [["Cu", "4e", 0, 0.25, 0.6202], ["Sc", "4a", 0, 0, 0], ["Hf", "4c", 0.25, 0.25, 0.25], ["S", "8h", 0, 0.0076, 0.2493], ["S", "8i", 0.2442, 0.25, 0.0066]], "relaxed_in": "r²SCAN", "starting_structure": "a calculated one from the Alexandria database"}, "ground_state": {"method": "r²SCAN", "program": "dft", "energy_above_hull_meV_per_atom": 0, "magnetic_order": "none"}, "notes_on_the_results": {"notes": ["The gap of these bands, 0.18 eV, is well under HSE06's with spin–orbit coupling, 0.89, so a light band's mass is probably too light."], "on_the_method": {"known_error": "These bands' gap is far from HSE06's, which our tests don't cover, and a light band's mass can then be off by a factor of two or more."}}, "run_times": {"this_property": ["r²SCAN single point with band energies (14 atoms, 72 k-points, bands at 40 k-points): 25 s on 4 vCPUs (AMD EPYC).", "r²SCAN single point with band energies, 5 runs (14 atoms, 72 k-points): from 15 s (bands at 125 k-points) to 23 s (bands at 253 k-points) on 16 vCPUs (AMD EPYC), summing to 96 s.", "BoltzTraP2, band interpolation and Boltzmann transport (14 atoms, 5 bands, 594 irreducible k-points): 20 s on 4 vCPUs (Intel Xeon).", "Together these used 29 vCPU-minutes."]}}